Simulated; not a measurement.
{"formula": "CsH2BrF8", "space_group": "C2/m", "property": "orbital make-up of the electronic states", "method": {"name": "r²SCAN, with Löwdin's projections of the states", "program": "our DFT code", "known_error": "In our tests on 61 crystals, our DFT code and VASP agreed within 0.05 eV on a centre and 1 point on a share nine times in ten, but another choice of orbitals often changes a share by 10 to 60% of itself, and typically moves a centre by 0.1 eV, or by 0.3 for an early metal's d and 0.7 for a metal's p."}, "notes": ["Our DFT code projects the states on free atoms' orbitals, made orthogonal by Löwdin's method, and our own script averages over energy, so counts and shares are approximate.", "A shell's centre is the mean energy of the middle 80% of its filled states, over all its element's atoms, and its marks are the means around their 10% and 90% points. Its count includes its share of the bonds, so a formally empty shell has one too.", "What a shell has below the lowest energy that is counted, as in the 2s bands of N, O and F, is left out, so its count can be short.", "Energies are from the valence-band top, and states are counted down to −12 eV, or −17 for Cs 5p. A shell may have gaps between its marks, so its centre is a mean and needn't be a level. Weight in a distant band can pull a mark far out, and the centre too.", "The shares of the highest filled and the lowest empty state are means over any states that are degenerate with them. Those within 0.3 eV can differ, since a flatter band nearby can outweigh that state.", "The rest of the states lies in shells that aren't named, such as most elements' outer s, or in no orbital, as between the atoms. Most metals' empty p shells aren't projected on, so their neighbours' counts and shares take in part of that weight.", "The empty d shell of Cs isn't projected on, so the other atoms' shares take in part of that weight.", "These states are calculated without spin–orbit coupling, which would split Br 4p and Cs 5p.", "The remaining notes are on the crystal's structure and ground state.", "The gap of a halide in r²SCAN is typically 25 to 35% too narrow, by our tests."], "structure": {"cell": {"a": 8.936, "b": 5.573, "c": 8.315, "beta": 103.93}, "sites": [["Cs", "2a", 0, 0, 0], ["H", "4i", 0.2964, 0, 0.7515], ["Br", "2c", 0, 0, 0.5], ["F", "4i", 0.2194, 0, 0.5547], ["F", "4i", 0.3219, 0, 0.8694], ["F", "8j", 0.0043, 0.2337, 0.6626]], "relaxed_in": "r²SCAN", "starting_structure": "a calculated one from the Alexandria database"}, "values": {"filled_shells": {"Cs 5p": {"electrons_per_atom": 6.0, "centre_eV": -5.02, "lower_mark_eV": -5.2, "upper_mark_eV": -4.0}, "H 1s": {"electrons_per_atom": 0.2, "centre_eV": -6.22, "lower_mark_eV": -7.1, "upper_mark_eV": -5.6}, "Br 4p": {"electrons_per_atom": 2.2, "centre_eV": -7.13, "lower_mark_eV": -7.3, "upper_mark_eV": -6.8}, "F 2p": {"electrons_per_atom": 5.5, "centre_eV": -2.83, "lower_mark_eV": -6.2, "upper_mark_eV": -1.6}}, "shares_within_0.3_eV_of_the_valence_band_top_percent": {"F 2p": 82, "the rest": 18}, "shares_within_0.3_eV_of_the_conduction_band_bottom_percent": {"Br 4p": 51, "F 2p": 43, "the rest": 5}, "shares_of_the_highest_filled_state_percent": {"F 2p": 82, "the rest": 18}, "shares_of_the_lowest_empty_state_percent": {"Br 4p": 52, "F 2p": 42, "H 1s": 1, "the rest": 5}}, "ground_state": {"method": "r²SCAN", "program": "our DFT code", "energy_above_hull_meV_per_atom": 32, "magnetic_order": "none"}, "notes_on_the_results": {"notes": ["The highest energy at which Cs 5p holds most of the states is −4.76 eV, and the next band begins 1.00 eV above that."]}, "run_times": {"this_property": ["Our DFT code, r²SCAN single point with density of states (12 atoms, 108 k-points, 1,008-point k-mesh for the density of states): 26 s on 16 vCPUs (Intel Xeon)."]}}